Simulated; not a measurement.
{"formula": "SrRuO3", "space_group": "C222_1", "property": "Bader charges", "method": {"name": "r²SCAN, with Bader's analysis of the density", "program": "our DFT code", "known_error": "In our tests on over 100 crystals, our DFT code's and VASP's mean charges of an element differed by 0.01 e in the median, and by about 0.3 e at most, in perchlorates, where our DFT code's match a calculation with all the electrons."}, "notes": ["Sites are numbered by element in the order of the structure's list, and are given only where an element's atoms differ by 0.05 e or more.", "A Bader charge is not an oxidation state: in a salt it's usually smaller, and in an alloy it also counts how the atoms share the space.", "Our own script averages the atoms' charges, and gives any maximum of the density on a bond between two like atoms of a non-metal or metalloid to those atoms.", "Electrons between the atoms, as in an electride, count as an atom's unless the density has a maximum there.", "The remaining notes are on the crystal's structure and ground state.", "Without a U, r²SCAN can turn an insulating oxide or halide with moments into a metal.", "r²SCAN can give a metal moments that are too large, or that the real one lacks, and can choose the wrong order."], "caution": "The crystal's structure or ground state is in some doubt; see the notes after the results.", "structure": {"cell": {"a": 5.597, "b": 9.635, "c": 9.388}, "sites": [["Sr", "4a", 0.0328, 0, 0], ["Sr", "4b", 0, 0.3454, 0.25], ["Ru", "8c", 0.0365, 0.3309, 0.8828], ["O", "4a", 0.5765, 0, 0], ["O", "4b", 0, 0.8308, 0.25], ["O", "8c", 0.1731, 0.2492, 0.4723], ["O", "8c", 0.2368, 0.4104, 0.7231]], "relaxed_in": "r²SCAN", "starting_structure": "a calculated one from the Open Quantum Materials Database"}, "values": {"mean_charges_e": {"Sr": 1.66, "Ru": 1.75, "O": -1.14}, "charges_of_unlike_sites_e": {"O1": -1.17, "O2": -1.11, "O3": -1.16, "O4": -1.11}, "mean_basin_volumes_Å3": {"Sr": 16.1, "Ru": 10.4, "O": 12.3}}, "ground_state": {"method": "r²SCAN", "program": "our DFT code", "energy_above_hull_meV_per_atom": 27, "magnetic_order": "antiferromagnetic"}, "notes_on_the_results": {"notes": ["The remaining notes are on the crystal's structure and ground state.", "The crystal lies 27 meV per atom above another structure of this formula, one from the Materials Project in space group Pnma.", "The ground state leaves out spin–orbit coupling, which is strong on Ru, and can change or remove the moments, and with them the order and any gap."]}, "run_times": {"this_property": ["Our DFT code, r²SCAN single point with Bader charges (20 atoms, 360 k-points, spin-polarised): 1.9 min on 16 vCPUs (AMD EPYC)."]}}